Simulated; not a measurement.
{"formula": "Hf4C2O", "space_group": "C2/m", "property": "relaxed structure and formation energy", "method": {"name": "r²SCAN", "program": "dft", "known_error": "On alloys and other crystals with few anions or none in our tests, it missed measured formation enthalpies by 0.05 eV per atom and volumes by 1.5% on average. Its competing phases and elements may have used any of our builds. Put on one zero, their energies agreed within 0.13 meV per atom in nine of ten, but about one magnetic run in fifty ended in another state."}, "notes": ["A learned potential took the relaxation's first steps, and DFT finished it. No distortion of lower symmetry was looked for, except any that an order of spins or orbitals brings, so the crystal may be unstable against one.", "The values with spin–orbit coupling rest on a further run, with no atom moved. All the others leave it out.", "The hull is built from a list of measured and predicted phases of these elements, in the same method. Most of those were relaxed by a learned potential and then loosely by DFT, which in a few left the potential's cell as it was.", "In our tests the cohesive energies of 22 transition metals missed by 0.4 eV per atom on average, and a compound carries its elements' errors in proportion.", "The states at the Fermi level are averaged over about 0.1 eV.", "A label such as Hf1 counts that element's sites, in the structure's order.", "The formation energy is relative to hcp Hf, graphite and O₂ molecules.", "Our list of phases has no other structure of this formula, so none was compared."], "structure": {"cell": {"a": 12.072, "b": 3.23, "c": 5.612, "beta": 117.38}, "sites": [["Hf", "4i", 0.1303, 0, 0.8033], ["Hf", "4i", 0.3681, 0, 0.7047], ["C", "4i", 0.2568, 0, 0.2577], ["O", "2a", 0, 0, 0]], "relaxed_in": "r²SCAN", "before_relaxation": {"source": "a calculated one from the Alexandria database", "space_group": "C2/m", "cell": {"a": 12.137, "b": 3.238, "c": 5.629, "beta": 117.48}, "sites": [["Hf", "4i", 0.1305, 0, 0.8035], ["Hf", "4i", 0.3676, 0, 0.7047], ["C", "4i", 0.2568, 0, 0.2573], ["O", "2a", 0, 0, 0]]}}, "values": {"formation_energy_eV_per_atom": -1.406, "energy_above_hull_meV_per_atom": 77, "cohesive_energy_eV_per_atom": 7.62, "band_gap_eV": 0.0, "states_at_fermi_level_per_eV_per_atom": 0.34, "unenhanced_sommerfeld_coefficient_mJ_per_K2_per_mol_of_atoms": 0.8, "density_g_per_cm3": 12.89, "volume_Å3_per_atom": 13.88, "magnetic_order": "none", "formation_energy_with_spin_orbit_eV_per_atom": -1.405, "band_gap_with_spin_orbit_eV": 0.0, "states_at_fermi_level_with_spin_orbit_per_eV_per_atom": 0.35, "dimensions_of_bonding": 3, "is_polar": false, "nearest_neighbours_Å": {"Hf–C": 2.24, "Hf–O": 2.3}, "neighbours": {"Hf1": "3 C (2 at 2.24 and 1 at 2.29 Å), 1 O at 2.30 Å and 12 Hf at 3.16 to 3.41 Å", "Hf2": "3 C (1 at 2.24 and 2 at 2.28 Å), 2 O at 2.34 Å and 12 Hf at 3.16 to 3.38 Å", "C": "6 Hf (3 at 2.24, 2 at 2.28 and 1 at 2.29 Å)", "O": "6 Hf (2 at 2.30 and 4 at 2.34 Å)"}, "lowest_mixture_of_other_formulas": [{"formula": "Hf3C2", "space_group": "Fddd", "share_of_atoms": 0.714, "formation_energy_eV_per_atom": -0.929, "structure_is_from": "Alexandria"}, {"formula": "HfO2", "space_group": "P2_1/c", "share_of_atoms": 0.195, "formation_energy_eV_per_atom": -3.802, "structure_is_from": "the Materials Project"}, {"formula": "Hf6O", "space_group": "P-31c", "share_of_atoms": 0.091, "formation_energy_eV_per_atom": -0.865, "structure_is_by_analogy": true}], "energy_above_that_mixture_meV_per_atom": 77}, "notes_on_the_results": {"notes": ["Through its 3 C and 1 O, Hf1 shares edges with 5 Hf, and corners with 10 Hf (Hf–C/O–Hf 92 to 180°). Through its 3 C and 2 O, Hf2 shares edges with 8 Hf, and corners with 9 Hf (Hf–C/O–Hf 93 to 180°).", "No lower state came from starting with parallel spins."]}, "run_times": {"relaxation_and_ground_state": ["The learned potential PET-MAD, first guess at the structure, which DFT may not use (7 atoms): 16 s on 4 vCPUs (Intel Xeon).", "r²SCAN single point, 4 runs (7 atoms): from 12 s (384 k-points, light settings) to 27 s (384 k-points, spin-polarised, light settings) on 4 vCPUs (AMD EPYC), summing to 81 s.", "r²SCAN single point (7 atoms, 1,024 k-points): 13 s on 16 vCPUs (AMD EPYC).", "r²SCAN relaxation (7 atoms, 384 k-points, 5 steps): 11 s on 16 vCPUs (AMD EPYC).", "r²SCAN single point with band energies (7 atoms, 480 k-points, bands at 594 k-points): 14 s on 16 vCPUs (AMD EPYC).", "r²SCAN single point with density of states (7 atoms, 225 k-points, 1,800-point k-mesh for the density of states): 11 s on 16 vCPUs (AMD EPYC).", "r²SCAN+SOC single point with density of states (7 atoms, 225 k-points, 1,800-point k-mesh for the density of states): 39 s on 16 vCPUs (AMD EPYC).", "Together these used 30 vCPU-minutes."]}}